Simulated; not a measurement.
{"material": "amorphous SiO₂/largely crystalline HfO₂ with an oxide layer of 75% Zr and 25% Al", "family": "dipole layers between amorphous silica and largely crystalline hafnia", "design": {"dopant": "Zr", "codopant": "Al", "share": 25}, "added_cations_1e14_per_cm2": {"Al": 1.81, "Zr": 5.44}, "method": "Learned potentials made this structure. NEP89 quenched the two films, and PET-MAD relaxed them, and then, with every mass set to 25 u, melted the middle of the stack at 5000 K, held it at 3200 K for 4.5 ps, cooled it to 1400 K in 9 ps and then to 100 K, and relaxed it. r²SCAN at 500 eV (PAW, Γ point, dipole correction) then relaxed it for up to 12 steps, towards 0.12 eV/Å. Atoms tagged 0 stayed where the potentials put them, and those tagged 2 moved as one body. The undoped stacks' and crystalline oxides' values were calculated beforehand in the DFT code, with the same PAW files. A threshold shift is the vacuum step of a blank, which is the same stack with a layer of HfO₂, less this stack's.", "check_against_measurements": "This method missed its check: for six elements, differences between mean shifts were 0.32 V off, where 0.25 was allowed and predicting no change gives 0.44. That supports a large change's direction, and not its size. The other quantities are unchecked. Measured with Al alone, in other stacks: +40 mV for each 10¹⁴/cm² (Suarez-Segovia et al., IEEE Electron Device Letters), and +0.12 V for 0.56 nm of its oxide (Zheng et al., IEEE Transactions on Electron Devices, 2022). No measured shift was compared for Zr.", "limits": "There is no silicon channel, gate metal or fixed charge, and the layer was put at the interface by hand. The potentials have no explicit long-range electrostatics. PET-MAD's energies favour large dipoles more than r²SCAN's do, so it probably exaggerates differences between layers. The slab's free faces can set its gap. The melt's height is fixed by an assumed volume for each oxide, which the added thickness mostly repeats.", "note": "This is one small glass. Its step scatters from glass to glass by 0.6 to 1.2 V, depending on the layer, so only the mean of many is a prediction. A state's shares are as the DFT code divides it among the atoms, and another division would give other shares.", "zero_of_the_shifts": "The blank only adds HfO₂ to HfO₂, which should shift nothing, yet its vacuum step lies 0.26 ± 0.05 V from that of the stack with no layer, for an unknown cause. So the zero of these shifts is unsure by about that much, and those from the blank were mostly more negative than the measured ones. This layer's mean shift is negative from the blank and positive from the stack with no layer, so the calculation doesn't show which way it moves a threshold.", "threshold_shift_of_all_cells_V": {"mean": -0.049, "standard_error": 0.066, "cells": 128, "mean_from_the_stack_with_no_layer": 0.216}, "r2SCAN": {"vacuum_step_hafnia_less_silica_eV": -0.557, "slab_gap_eV": 3.937, "highest_filled_state_shares": {"Si": 0.0, "O": 0.95, "Hf": 0.03, "Zr": 0.01, "Al": 0.01}, "lowest_empty_state_shares": {"Si": 0.01, "O": 0.29, "Hf": 0.05, "Zr": 0.65, "Al": 0.0}, "threshold_shift_V": -1.284, "largest_force_left_eV_per_angstrom": 0.272, "dopants": {"Al": {"effective_coordination_number": 4.44, "oxygen_bond_angstrom": 1.819, "share_of_its_oxygens_on_Si": 0.44, "share_of_its_oxygens_on_Hf": 0.56}, "Zr": {"effective_coordination_number": 6.05, "oxygen_bond_angstrom": 2.129, "share_of_its_oxygens_on_Si": 0.45, "share_of_its_oxygens_on_Hf": 0.65}}, "Si_O_Si_bridges": 40, "oxygens_on_one_Si": 16, "O_O_bonds": 0}, "structure_from_the_learned_potentials": {"cell_angstrom": [10.5, 10.5, 29.0], "elements": "Si O O O O Si Si O O O Si O Si O O Si Si O Si Si O O O O O O O Si O O Si O O O O O O O Si O Si Si O O Si O Si O O O O Si O O O O Si O O O Si O O Si O O Si O O Si Si Si O O O O Hf O O Hf Hf O O O O O Hf O O O O O Hf O O O Hf O O O O O O Hf O O Hf Hf Hf O O O O O Hf O O Hf Hf Hf O O Hf O O Hf O O O O Hf Hf O O Hf O Hf O Hf Hf O Hf Hf O O O Zr O O O O O Zr Zr Zr Zr O O Al O O O O Al O O Zr", "tags": "11111010010010001101010101001101001111001001101010010010000111100101101111211121121112111212112221221111212212122111111222222121212211222212222211111111111111111111111", "positions_angstrom": [[9.143, 6.865, 15.445], [0.218, 9.693, 15.229], [3.084, 8.579, 11.16], [8.576, 8.346, 10.502], [9.478, 7.736, 14.085], [1.683, 9.349, 6.039], [9.118, 7.011, 9.701], [3.358, 4.165, 8.634], [4.925, 0.256, 5.796], [6.988, 9.4, 12.458], [9.61, 0.079, 6.223], [5.833, 0.377, 8.263], [3.138, 2.035, 11.616], [0.012, 7.313, 8.915], [5.95, 8.423, 5.467], [5.747, 9.278, 8.533], [7.925, 1.966, 10.093], [2.123, 3.231, 11.981], [7.364, 8.308, 6.311], [3.831, 1.314, 16.235], [2.105, 6.207, 7.882], [10.48, 4.5, 12.484], [8.967, 1.576, 6.045], [8.296, 0.478, 10.641], [4.511, 8.769, 7.588], [5.443, 8.739, 10.0], [7.072, 8.589, 7.894], [4.584, 9.181, 5.993], [6.381, 2.282, 10.375], [2.482, 0.602, 11.994], [1.116, 0.447, 8.344], [4.47, 2.272, 12.463], [8.209, 4.13, 6.735], [3.106, 8.949, 5.316], [1.249, 8.946, 12.658], [5.04, 7.041, 11.943], [1.838, 10.143, 18.096], [4.633, 9.076, 13.728], [8.014, 2.541, 6.967], [8.266, 6.064, 8.635], [10.416, 9.05, 13.769], [0.682, 6.831, 7.51], [0.907, 7.991, 6.432], [9.506, 9.868, 12.66], [6.239, 9.027, 13.883], [1.533, 2.036, 8.329], [8.337, 9.618, 11.566], [8.243, 2.182, 8.539], [1.595, 5.192, 10.36], [2.145, 10.183, 7.35], [6.48, 2.259, 6.559], [1.924, 9.764, 11.325], [10.131, 0.107, 7.78], [10.202, 5.732, 6.854], [5.138, 4.629, 12.924], [7.892, 6.78, 6.142], [8.597, 5.654, 7.086], [3.987, 2.076, 7.369], [8.492, 9.428, 5.903], [9.387, 5.919, 10.828], [1.534, 4.738, 11.954], [3.856, 6.511, 9.694], [8.651, 3.15, 11.068], [5.31, 1.259, 7.0], [0.48, 10.253, 5.345], [3.459, 1.973, 10.017], [3.064, 2.584, 8.567], [1.261, 10.21, 9.875], [6.504, 7.34, 14.104], [2.675, 5.5, 9.202], [4.38, 7.694, 10.64], [9.062, 4.639, 11.716], [9.052, 5.094, 18.369], [7.58, 5.008, 12.374], [2.086, 9.272, 21.871], [9.325, 9.464, 18.003], [5.574, 6.762, 19.472], [3.894, 5.364, 19.924], [9.084, 9.272, 21.869], [7.462, 1.601, 15.617], [2.101, 6.8, 19.556], [3.836, 8.946, 23.683], [7.366, 10.427, 20.067], [1.663, 7.524, 14.768], [0.303, 0.157, 20.114], [2.082, 1.299, 21.669], [0.384, 4.078, 18.405], [0.382, 5.362, 20.09], [2.109, 3.238, 19.343], [5.585, 4.02, 21.869], [10.388, 7.025, 16.516], [9.086, 4.024, 21.873], [5.826, 6.497, 16.022], [3.83, 7.938, 19.675], [3.835, 1.253, 23.624], [0.334, 6.505, 23.634], [3.837, 10.385, 22.153], [7.968, 3.344, 16.766], [7.335, 6.504, 23.629], [2.086, 4.024, 21.868], [2.021, 5.396, 18.096], [5.616, 10.293, 18.174], [3.803, 0.331, 19.914], [5.815, 1.193, 19.585], [0.338, 3.694, 23.682], [7.208, 5.404, 20.071], [5.585, 7.799, 23.259], [0.334, 10.387, 22.154], [7.213, 4.009, 18.489], [7.334, 3.694, 23.684], [3.243, 1.892, 17.671], [0.334, 8.947, 23.682], [9.083, 1.3, 21.672], [5.36, 3.038, 18.917], [3.684, 3.95, 18.25], [3.983, 6.709, 15.146], [7.81, 7.41, 16.32], [9.055, 0.817, 19.25], [9.137, 6.705, 19.584], [9.084, 7.8, 23.26], [9.086, 6.551, 21.675], [3.836, 6.504, 23.631], [5.584, 2.548, 23.259], [5.583, 1.299, 21.673], [0.335, 1.254, 23.626], [0.54, 8.919, 17.112], [7.333, 8.945, 23.684], [2.374, 7.729, 17.418], [5.583, 6.547, 21.676], [5.386, 7.918, 17.53], [9.085, 2.548, 23.258], [2.084, 7.801, 23.263], [7.436, 7.785, 19.14], [7.685, 2.387, 19.537], [0.335, 5.139, 22.16], [5.586, 9.27, 21.867], [3.836, 5.137, 22.158], [7.336, 1.252, 23.63], [1.919, 1.218, 19.421], [7.336, 5.136, 22.157], [2.084, 6.551, 21.678], [2.085, 2.548, 23.255], [7.336, 10.386, 22.156], [3.835, 3.694, 23.683], [3.177, 2.063, 14.969], [0.455, 4.256, 16.388], [7.281, 9.2, 17.488], [3.473, 4.439, 16.259], [7.844, 0.719, 17.41], [6.523, 2.357, 13.915], [9.102, 2.293, 14.828], [6.046, 4.741, 15.328], [2.062, 6.066, 16.096], [4.632, 3.43, 14.657], [3.794, 9.34, 18.044], [6.308, 3.143, 12.175], [3.785, 10.216, 16.223], [2.369, 5.813, 12.799], [6.176, 6.059, 12.902], [10.458, 2.133, 18.545], [8.903, 5.364, 14.992], [6.885, 9.87, 15.17], [0.344, 7.743, 19.207], [9.365, 3.816, 15.644], [5.667, 5.411, 17.907], [5.363, 2.021, 16.151], [3.14, 7.656, 13.512]]}, "structure_after_r2SCAN": {"cell_angstrom": [10.5, 10.5, 29.0], "elements": "Si O O O O Si Si O O O Si O Si O O Si Si O Si Si O O O O O O O Si O O Si O O O O O O O Si O Si Si O O Si O Si O O O O Si O O O O Si O O O Si O O Si O O Si O O Si Si Si O O O O Hf O O Hf Hf O O O O O Hf O O O O O Hf O O O Hf O O O O O O Hf O O Hf Hf Hf O O O O O Hf O O Hf Hf Hf O O Hf O O Hf O O O O Hf Hf O O Hf O Hf O Hf Hf O Hf Hf O O O Zr O O O O O Zr Zr Zr Zr O O Al O O O O Al O O Zr", "tags": "11111010010010001101010101001101001111001001101010010010000111100101101111211121121112111212112221221111212212122111111222222121212211222212222211111111111111111111111", "positions_angstrom": [[9.271, 6.738, 15.12], [0.104, 9.728, 15.033], [3.09, 8.618, 11.023], [8.59, 8.226, 10.493], [9.65, 7.62, 13.786], [1.683, 9.349, 6.039], [9.153, 6.93, 9.706], [3.358, 4.165, 8.634], [4.925, 0.256, 5.796], [7.008, 9.52, 12.202], [9.61, 0.079, 6.223], [5.833, 0.377, 8.263], [3.174, 1.99, 11.612], [0.012, 7.313, 8.915], [5.95, 8.423, 5.467], [5.747, 9.278, 8.533], [7.983, 1.808, 10.046], [2.278, 3.251, 12.073], [7.364, 8.308, 6.311], [3.915, 1.167, 15.839], [2.105, 6.207, 7.882], [10.462, 4.304, 12.412], [8.967, 1.576, 6.045], [8.542, 0.35, 10.411], [4.511, 8.769, 7.588], [5.482, 8.684, 9.991], [7.072, 8.589, 7.894], [4.584, 9.181, 5.993], [6.417, 1.9, 10.32], [2.424, 0.598, 11.942], [1.116, 0.447, 8.344], [4.568, 2.054, 12.381], [8.209, 4.13, 6.735], [3.106, 8.949, 5.316], [1.264, 8.916, 12.513], [4.828, 7.006, 11.987], [1.993, 10.044, 17.698], [4.727, 9.263, 13.476], [8.014, 2.541, 6.967], [8.266, 6.064, 8.635], [10.443, 9.036, 13.6], [0.682, 6.831, 7.51], [0.907, 7.991, 6.432], [9.531, 9.865, 12.531], [6.33, 9.059, 13.614], [1.533, 2.036, 8.329], [8.414, 9.575, 11.417], [8.243, 2.182, 8.539], [1.762, 5.278, 10.538], [2.145, 10.183, 7.35], [6.48, 2.259, 6.559], [1.919, 9.765, 11.234], [10.131, 0.107, 7.78], [10.202, 5.732, 6.854], [4.98, 4.495, 12.375], [7.892, 6.78, 6.142], [8.597, 5.654, 7.086], [3.987, 2.076, 7.369], [8.492, 9.428, 5.903], [9.51, 5.787, 10.753], [1.546, 4.698, 12.1], [3.906, 6.509, 9.596], [8.572, 3.08, 11.004], [5.31, 1.259, 7.0], [0.48, 10.253, 5.345], [3.459, 1.974, 10.007], [3.064, 2.584, 8.567], [1.224, 10.206, 9.827], [6.567, 7.418, 13.801], [2.675, 5.5, 9.202], [4.369, 7.667, 10.596], [9.043, 4.566, 11.668], [9.21, 4.959, 17.938], [7.529, 5.003, 12.163], [2.262, 9.138, 21.422], [9.5, 9.352, 17.638], [5.746, 6.648, 19.067], [4.063, 5.235, 19.434], [9.26, 9.138, 21.421], [7.592, 1.492, 15.226], [2.286, 6.656, 19.093], [4.012, 8.812, 23.235], [7.53, 10.287, 19.588], [1.849, 7.91, 14.807], [0.485, 0.04, 19.684], [2.258, 1.165, 21.221], [0.541, 3.961, 17.945], [0.56, 5.233, 19.634], [2.274, 3.148, 18.91], [5.761, 3.886, 21.421], [10.544, 6.828, 16.157], [9.262, 3.89, 21.424], [5.977, 6.511, 15.708], [4.02, 7.817, 19.333], [4.011, 1.119, 23.175], [0.51, 6.371, 23.186], [4.013, 10.251, 21.704], [8.004, 3.296, 16.28], [7.511, 6.37, 23.18], [2.262, 3.89, 21.419], [2.16, 5.252, 17.587], [5.758, 10.254, 17.716], [3.967, 0.207, 19.485], [5.994, 1.11, 19.144], [0.514, 3.56, 23.234], [7.365, 5.269, 19.634], [5.761, 7.666, 22.811], [0.51, 10.253, 21.705], [7.376, 3.892, 18.074], [7.51, 3.56, 23.236], [3.386, 1.777, 17.277], [0.51, 8.814, 23.234], [9.259, 1.166, 21.224], [5.516, 2.938, 18.455], [3.829, 3.831, 17.786], [4.101, 6.82, 14.899], [7.97, 7.33, 15.988], [9.248, 0.708, 18.844], [9.319, 6.582, 19.148], [9.26, 7.666, 22.812], [9.262, 6.417, 21.227], [4.012, 6.37, 23.183], [5.76, 2.414, 22.81], [5.759, 1.165, 21.224], [0.511, 1.12, 23.177], [0.767, 8.765, 16.732], [7.509, 8.811, 23.235], [2.566, 7.589, 17.168], [5.759, 6.413, 21.227], [5.559, 7.854, 17.217], [9.261, 2.415, 22.81], [2.26, 7.667, 22.815], [7.607, 7.658, 18.782], [7.837, 2.276, 19.12], [0.511, 5.005, 21.712], [5.762, 9.136, 21.419], [4.012, 5.004, 21.71], [7.512, 1.119, 23.182], [2.075, 1.129, 19.004], [7.512, 5.002, 21.709], [2.26, 6.417, 21.23], [2.261, 2.415, 22.807], [7.512, 10.253, 21.708], [4.011, 3.561, 23.235], [3.176, 1.936, 14.636], [0.559, 4.103, 15.934], [7.477, 9.151, 17.195], [3.648, 4.377, 15.796], [8.028, 0.667, 17.038], [6.685, 2.488, 13.618], [9.238, 2.146, 14.44], [6.028, 4.972, 14.52], [2.151, 5.97, 15.608], [4.637, 3.277, 14.237], [3.95, 9.245, 17.73], [6.339, 3.143, 11.857], [3.876, 10.074, 15.862], [2.115, 5.695, 13.26], [6.029, 5.875, 12.91], [10.625, 2.026, 18.129], [8.97, 5.264, 14.616], [7.016, 9.852, 14.886], [0.511, 7.615, 18.796], [9.469, 3.696, 15.205], [5.883, 5.309, 17.422], [5.425, 1.906, 15.687], [3.261, 7.925, 13.446]]}, "run_times": ["melt and quench of 2 cells with the learned potential PET-MAD, 64 runs (167 atoms): 2,811 to 7,148 s each on 4 vCPUs (AMD EPYC, Intel Xeon).", "r²SCAN relaxation, 128 runs (167 atoms): 130 to 963 s each on 16 vCPUs (AMD EPYC, Intel Xeon).", "HSE06 single point, 4 runs (167 atoms): 444 to 1,041 s each on 16 vCPUs (AMD EPYC, Intel Xeon)."]}